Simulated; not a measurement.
{"formula": "NaBaScSi2O7", "space_group": "P2_1/m", "property": "electric field gradients and quadrupole couplings", "method": {"name": "r²SCAN", "program": "dft", "known_error": "In our tests on 74 crystals, 83 quadrupole couplings of various elements lay typically 10% from the measured ones, and within 25% four times in five, though small ones can be far off."}, "notes": ["The gradients are for atoms at rest. Vzz is the tensor's principal value of largest size. A coupling is the size of eQVzz/h, for the isotope's tabulated quadrupole moment Q (Stone, IAEA, INDC(NDS)-0833, 2021). A site's number counts its element's sites in the structure's order.", "The remaining notes are on the crystal's structure and ground state.", "The gap in r²SCAN is typically 20 to 30% too narrow, by our tests."], "caution": "Some of these results are doubtful; see the notes after them.", "structure": {"cell": {"a": 6.84, "b": 5.637, "c": 8.822, "beta": 109.45}, "sites": [["Na", "2e", 0.2285, 0.25, 0.0042], ["Ba", "2e", 0.206, 0.25, 0.5343], ["Sc", "2e", 0.8001, 0.25, 0.7335], ["Si", "2e", 0.5522, 0.25, 0.3193], ["Si", "2e", 0.8584, 0.25, 0.1562], ["O", "2e", 0.6129, 0.25, 0.1515], ["O", "2e", 0.763, 0.25, 0.4752], ["O", "2e", 0.8645, 0.25, 0.9757], ["O", "4f", 0.036, 0.5092, 0.7489], ["O", "4f", 0.4183, 0.0139, 0.3146]], "relaxed_in": "r²SCAN", "starting_structure": "a measured one from the Crystallography Open Database"}, "values": {"sites": {"Na": {"Vzz_1e21_V_per_m2": -1.13, "asymmetry": 0.23, "Vzz_axis": "towards a neighbouring O", "isotope": "23Na", "quadrupole_coupling_size_MHz": 2.84, "highest_NQR_line_MHz": 1.43}, "Ba": {"Vzz_1e21_V_per_m2": 5.73, "asymmetry": 0.87, "isotope": "137Ba", "quadrupole_coupling_size_MHz": 32.7, "highest_NQR_line_MHz": 18.3}, "Sc": {"Vzz_1e21_V_per_m2": 0.76, "asymmetry": 0.85, "isotope": "45Sc", "quadrupole_coupling_size_MHz": 4.02, "highest_NQR_line_MHz": 0.794}, "Si1": {"Vzz_1e21_V_per_m2": 2.08, "asymmetry": 0.25}, "Si2": {"Vzz_1e21_V_per_m2": 2.21, "asymmetry": 0.06}, "O1": {"Vzz_1e21_V_per_m2": 6.8, "asymmetry": 0.74, "isotope": "17O", "quadrupole_coupling_size_MHz": 4.21, "highest_NQR_line_MHz": 1.16}, "O2": {"Vzz_1e21_V_per_m2": 4.74, "asymmetry": 0.03, "isotope": "17O", "quadrupole_coupling_size_MHz": 2.93, "highest_NQR_line_MHz": 0.879}, "O3": {"Vzz_1e21_V_per_m2": 4.55, "asymmetry": 0.02, "isotope": "17O", "quadrupole_coupling_size_MHz": 2.82, "highest_NQR_line_MHz": 0.846}, "O4": {"Vzz_1e21_V_per_m2": 4.63, "asymmetry": 0.25, "isotope": "17O", "quadrupole_coupling_size_MHz": 2.87, "highest_NQR_line_MHz": 0.85}, "O5": {"Vzz_1e21_V_per_m2": 4.26, "asymmetry": 0.3, "isotope": "17O", "quadrupole_coupling_size_MHz": 2.64, "highest_NQR_line_MHz": 0.778}}}, "ground_state": {"method": "r²SCAN", "program": "dft", "energy_above_hull_meV_per_atom": 0, "magnetic_order": "none"}, "notes_on_the_results": {"notes": ["Where the asymmetry is near 1, Vzz's sign and axis say little."]}, "run_times": {"this_property": ["r²SCAN single point with electric field gradients (24 atoms, 120 k-points): 11 s on 16 vCPUs (AMD EPYC)."]}}